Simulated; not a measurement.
{"formula": "Cr2PdPt5", "space_group": "Pbam", "property": "orbital make-up of the electronic states", "method": {"name": "r²SCAN, with Löwdin's projections of the states", "program": "our DFT code", "known_error": "In our tests on 61 crystals, our DFT code and VASP agreed within 0.05 eV on a centre and 1 point on a share nine times in ten, but another choice of orbitals often changes a share by 10 to 60% of itself, and typically moves a centre by 0.1 eV, or by 0.3 for an early metal's d and 0.7 for a metal's p."}, "notes": ["Our DFT code projects the states on free atoms' orbitals, made orthogonal by Löwdin's method, and our own script averages over energy, so counts and shares are approximate.", "A shell's centre is the mean energy of the middle 80% of its filled states, over all its element's atoms, and its marks are the means around their 10% and 90% points. Its count includes its share of the bonds, so a formally empty shell has one too.", "Energies are from the Fermi level, and states are counted down to −12 eV, or −17 for Cr 3d. A shell may have gaps between its marks, so its centre is a mean and needn't be a level. Weight in a distant band can pull a mark far out, and the centre too.", "Densities of states are of both spins, and are converged to about 5%, except beside narrow peaks and in dips. Those at the Fermi level are averaged over about 0.1 eV, so beside a steep edge they take in its tail.", "The rest of the states lies in shells that aren't named, such as most elements' outer s, or in no orbital, as between the atoms. Most metals' empty p shells aren't projected on, so their neighbours' counts and shares take in part of that weight.", "These states are calculated without spin–orbit coupling, which would split Pt 5d.", "The remaining notes are on the crystal's structure and ground state.", "r²SCAN puts the magnetic metals Cr, Fe and Co too low in energy beside many of their compounds, so one that has been made can seem unstable, most of all where that element is among its competing phases.", "r²SCAN can give a metal moments that are too large, or that the real one lacks, and can choose the wrong order."], "values": {"filled_shells": {"Cr 3d": {"electrons_per_atom": 4.8, "centre_eV": -2.18, "lower_mark_eV": -5.2, "upper_mark_eV": -0.4}, "Pd 4d": {"electrons_per_atom": 9.3, "centre_eV": -3.17, "lower_mark_eV": -5.5, "upper_mark_eV": -0.9}, "Pt 5d": {"electrons_per_atom": 9.0, "centre_eV": -3.57, "lower_mark_eV": -5.9, "upper_mark_eV": -1.0}}, "states_at_the_fermi_level_per_eV_per_atom": 1.24, "mean_states_per_eV_per_atom_in_ranges_from_the_fermi_level": {"−1.5 to 0 eV": 1.08, "−0.3 to 0 eV": 1.28, "0 to 0.3 eV": 1.01, "0 to 1.5 eV": 0.5}, "shares_at_the_fermi_level_percent": {"Pt 5d": 57, "Cr 3d": 25, "Pd 4d": 11, "the rest": 7}, "states_at_the_fermi_level_per_eV_per_atom_of_its_element": {"Cr 3d": 1.27, "Pd 4d": 1.06, "Pt 5d": 1.14}}, "structure": {"cell": {"a": 5.519, "b": 11.041, "c": 3.901}, "sites": [["Cr", "4g", 0.2509, 0.3747, 0], ["Pd", "2b", 0, 0, 0.5], ["Pt", "2d", 0, 0.5, 0.5], ["Pt", "4g", 0.253, 0.1251, 0], ["Pt", "4h", -0.0029, 0.7507, 0.5]], "relaxed_in": "r²SCAN", "starting_structure": "a guess, made by putting other elements into another crystal's structure, and relaxing or resizing it with learned potentials"}, "ground_state": {"method": "r²SCAN", "program": "our DFT code", "energy_above_hull_meV_per_atom": 16, "magnetic_order": "antiferromagnetic"}, "notes_on_the_results": {"notes": ["Within 1.5 eV of the Fermi level the density of states, per eV and atom and averaged over about 0.1 eV, is highest (1.29) at −0.10 eV. Within 1.5 eV of the Fermi level it is lowest (0.11) at the upper end of that range."]}, "run_times": {"this_property": ["Our DFT code, r²SCAN single point with density of states (32 atoms, 140 k-points, 648-point k-mesh for the density of states, spin-polarised): 4.9 min on 16 vCPUs (AMD EPYC)."]}}